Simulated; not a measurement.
{"formula": "ZnMnIn4S8", "space_group": "Cm", "property": "altermagnetism and spin splitting", "method": {"name": "r²SCAN+rVV10", "program": "dft", "known_error": "Its classing of a given order agreed with a second analysis for all 137 antiferromagnets in our tests, so it is as sure as the calculated order and structure."}, "notes": ["The remaining notes are on the crystal's structure and ground state.", "Without a U, the gap in r²SCAN+rVV10 of a compound with moments on an open d shell can be several times too narrow.", "r²SCAN+rVV10 can choose the wrong magnetic order, or give one to a crystal that really has none."], "values": {"is_altermagnet": false, "largest_spin_moment_within_a_sphere_μB": 4.33}, "structure": {"cell": {"a": 24.998, "b": 3.879, "c": 6.701, "beta": 95.28}, "sites": [["Zn", "2a", 0, 0, 0], ["Mn", "2a", 0.1474, 0, 0.3855], ["In", "2a", 0.3007, 0, 0.7715], ["In", "2a", 0.4986, 0, 0.5113], ["In", "2a", 0.6453, 0, 0.8917], ["In", "2a", 0.7997, 0, 0.2678], ["S", "2a", 0.0945, 0, 0.0434], ["S", "2a", 0.2037, 0, 0.7354], ["S", "2a", 0.344, 0, 0.4513], ["S", "2a", 0.4657, 0, 0.8435], ["S", "2a", 0.5982, 0, 0.5323], ["S", "2a", 0.7033, 0, 0.2445], ["S", "2a", 0.8449, 0, 0.9515], ["S", "2a", 0.9632, 0, 0.3121]], "relaxed_in": "r²SCAN+rVV10", "starting_structure": "a calculated one from the Materials Project"}, "ground_state": {"method": "r²SCAN+rVV10", "program": "dft", "energy_above_hull_meV_per_atom": 37, "magnetic_order": "antiferromagnetic"}, "notes_on_the_results": {"notes": ["In the calculated order, spins are opposed in all of the Mn–Mn pairs at 3.88 Å. The real crystal's pattern can be another.", "It isn't an altermagnet, since a translation takes one spin's atoms to the other's, which makes the two spins' bands the same at every k-point. None of the orders that were searched is one."]}}